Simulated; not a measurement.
{"formula": "Ti5Te4", "space_group": "I4/m", "property": "dilute substitutional solute", "of": {"solute": "Cu"}, "method": {"name": "r²SCAN supercell, relaxed in a fixed cell and corrected for its strain", "program": "dft", "known_error": "In pure non-magnetic metals, plain r²SCAN missed 22 measured heats of solution by 0.13 eV on average and up to 0.5, 32 changes of volume by 0.6 Å³ and up to 3.8, with transition metals' the worst, and 18 bindings with a vacancy by 0.07 eV and up to 0.2, and all three heats at saturation were 0.3 to 0.7 eV too high; no compound was checked; no magnet was checked in this functional."}, "notes": ["One atom of Cu took the place of one of Ti or Te in an antiferromagnetic supercell of 54 atoms that repeats every 10.4 Å, and the atoms were relaxed in the fixed cell. Each of five unlike sites was calculated.", "An element's sites are numbered in the order in which the structure lists them.", "The values leave out spin–orbit coupling."], "caution": "Some of these results are doubtful; see the notes after them.", "values": {"heat_of_solution_from_its_element_eV": null, "heat_of_solution_at_saturation_eV": null, "change_of_volume_Å3_per_solute_atom": null}, "structure": {"cell": {"a": 10.302, "c": 3.93}, "sites": [["Ti", "2a", 0, 0, 0], ["Ti", "8h", 0.3185, 0.3926, 0], ["Te", "8h", 0.0683, 0.2724, 0]], "relaxed_in": "r²SCAN", "starting_structure": "a measured one from the Crystallography Open Database"}, "ground_state": {"method": "r²SCAN", "program": "dft", "energy_above_hull_meV_per_atom": 0, "magnetic_order": "antiferromagnetic"}, "notes_on_the_results": {"notes": ["With the Cu on Ti2, a check fails. It changes the moments of atoms over 5.0 Å away by up to 0.4 μB, so the supercell has left the crystal's magnetic state. So the numbers below are only as calculated, and none counts as a value.", "Its heat of solution on Ti1 is 0.35 eV, counted from fcc Cu (space group Fm-3m). That is for the growth of the host that favours the solute most, with a chemical potential, counted from the element at 0 K, of −0.52 eV for Ti, in equilibrium with solid Ti₃Te₄ from the Materials Project. The heat would be 0.58 eV on Ti2, 0.64 eV on Ti2, 1.56 eV on Te and 1.57 eV on Te, in the growth that favours each. So those differences needn't be site preferences. The Cu prefers the site of Ti1 to that of Te by 1.86 eV where the host is grown poorest in Ti, and the site of Ti1 to that of Te by 0.68 eV where it is poorest in Te. None of the compounds of Cu that were calculated would form first in that growth, so the heat at saturation is the same. The higher the heat at saturation, the less dissolves.", "With the Cu on Ti1, relaxing moves the nearest atoms: 8 Ti by 0.07 Å inwards on average; 4 Te by under 0.01 Å on average. The Cu stays on the site, and as nearest neighbours has 8 Ti at 2.80 to 2.90 Å and 4 Te at 2.89 Å. By the cell's stress and the host's bulk modulus, each atom of Cu would swell the crystal by 1.5 Å³, or 6% of a mean atom's volume. The Cu has next to no moment.", "On Ti2 the Cu would change the volume by −0.5 Å³, ends 0.65 Å off the site, and has 4 Ti at 2.59 to 2.67 Å and 4 Te at 2.82 to 2.92 Å. On Te it would change the volume by −8.0 Å³, and has 6 Ti at 2.57 to 2.84 Å.", "With the Cu on Te, a check fails. It changes the moments of atoms over 5.0 Å away by up to 0.4 μB, so the supercell has left the crystal's magnetic state. That bears only on a much dearer site's figure.", "No site between the atoms was calculated. Each cell was relaxed again after the Cu had been pushed 0.3 Å off its place, so that no symmetry could hold it. That gained no more than 0.02 eV. A lower form may still have been missed. Zero-point motion and the entropy of vibrations are left out.", "The remaining notes are on the crystal's structure and ground state.", "Its volume ends 7% larger than in the measured structure from which it began, which is beyond the usual error.", "Only some starts reach its moments, and DFT often gives such a metal moments that the real one lacks, so this one's may not be real.", "In its magnetic order, a distortion strains the crystal by up to 1.7% and shifts atoms by up to 0.07 Å, which is averaged out in the structure that is given."]}, "run_times": {"this_property": ["Choice of a supercell: 2 s on 16 vCPUs (AMD EPYC).", "r²SCAN single point, 22 runs (spin-polarised): from 1.8 min (54 atoms, 18 k-points) to 11 min (54 atoms, 120 k-points) on 16 vCPUs (AMD EPYC), summing to 1.9 h.", "r²SCAN relaxation in a fixed cell, 15 runs (54 atoms, 18 k-points, spin-polarised): from 3.0 min (5 steps) to 8.1 min (13 steps) on 16 vCPUs (AMD EPYC), summing to 70 min.", "Together these used 49 vCPU-hours.", "Its runs, timed or not, include those on the perfect crystal, but not any shared ones behind its elements' energies and its competing phases."]}}